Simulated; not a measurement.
{"subject": "Diffusion of one Co adatom at a close-packed step of V(110)", "series": ["Adatoms at a close-packed step of V(110), in which the adatom changes", "Co adatoms at a close-packed step of metals' bcc (110) faces, in which the substrate's metal changes"], "substrate": "The cell has V₈₀ and one adatom, in 10.25 × 11.07 Å at 90°, and is 24.1 Å high. It was cut from the bcc crystal (a = 2.959 Å in PBEsol), with close-packed rows along x, and its lowest 40 atoms are held. The slab is the vicinal (5 4 1) face, whose straight steps have no kinks and lie only four or five rows apart. In PBEsol the slab's moments of over 0.3 μB are all parallel. The clean slab was relaxed in each semilocal method, also from one random shake, which found nothing lower by over 0.02 eV. No other reconstruction was tried, whatever the real face does.", "method": {"PBEsol": "Plane-wave PAW in the DFT code, with a cutoff of 420 eV (the middle of a smooth one), 3 × 3 k-points centred on Γ, Gaussian smearing of 0.15 eV extrapolated to zero, and a dipole correction. Spin is collinear, with a free moment. Each site and saddle is converged to 0.03 eV/Å on DFT's own forces, and each saddle's DFT curvature along its path is negative or nearly zero, unless a doubt says otherwise. Forces had an SCF tolerance of 1e-6 eV an atom, which is looser than the default. Each energy had the default, and the program's search for lower electronic states. In a magnetic slab that search keeps the order of the slab's moments.", "r²SCAN+rVV10": "Converged in the same way at its own lattice constant (+0.6%), with a cutoff of 510 eV. Its points began at PBEsol's, and it had no search of its own for other sites or paths.", "RPBE": "Converged in the same way at its own lattice constant (+2.1%), with a cutoff of 420 eV. Its points began at PBEsol's, and it had no search of its own for other sites or paths.", "search": "The learned potential PET-OMat-S v1.0.0 and then PET-OMAD-S v1.0.0, corrected to this case's 41 PBEsol points, proposed the structures. From 22 unlike places it found 4 sites and traced 5 paths between sites, and 2 exchanges with one surface atom, of which DFT followed the lowest if it came within about 0.6 eV of the hops. Every energy here is DFT's, but which sites a saddle joins, and the stability of each point in other directions, rest on that corrected potential.", "left_out": "The energies have no zero-point or thermal part, and no spin–orbit coupling. The cell is neutral, and the surface has no defects but those named."}, "known_errors": ["Against 5 measured barriers along steps, r²SCAN+rVV10's median error is 35% (0.27 eV), and against 10 measured Ehrlich–Schwoebel barriers it is 0.15 eV (120% of their mean size), with 0.68 eV the worst. PBEsol's are 39% and 136%, and RPBE's 30% and 98%. Always guessing the median measured value would err by 18% and 0.05 eV (44%), so both miss our marks. It was noticed afterwards that one measured descent probably counts from a trap at the step's brink. Counted so, r²SCAN+rVV10's median error falls to 0.10 eV (85%), which still misses. Real steps have kinks, at which descent can be easier. On flat faces, mostly of metals, r²SCAN+rVV10's barriers have a median error of 26% against 87 measurements, which misses our mark of 20%.", "Against 26 measured adsorption energies of metal atoms, nearly all on metals, r²SCAN+rVV10's median error is 26% (0.53 eV; always guessing the measured median gives 15%), and it binds too strongly in 21. That misses our mark of 10%.", "A harder search from other starts, begun on another potential, was made for 7 random cases of this sort (1 slower one had not ended, and may do worse). It changed none of 27 barriers by over 0.03 eV, and 1 more had a value in only one of the searches. Rearranged structures are only met by chance, and it met one over 0.1 eV below the usual search's lowest in none of those cases.", "In 4 random cases at steps, one more layer with a finer k-mesh and more vacuum changed barriers by a mean of 0.02 eV (4% of their mean size) and at most 0.05 eV, and adsorption energies by a mean of 0.01 eV (1% or less of their mean size) and at most 0.01 eV. It changed one case's Ehrlich–Schwoebel barriers by more, from +0.09 to -0.06 eV by a hop, and from -0.07 to -0.16 by exchange. Wider terraces weren't tried. "], "meanings": "An adsorption energy is from the clean slab and the free atom, and is negative where the atom binds. The terrace's hop runs along the step, between the first and second rows behind the edge's own. A barrier for descending counts from the lowest site at the brink, or from the terrace's if the brink has none. An Ehrlich–Schwoebel barrier is the descent's saddle less that of the terrace's hop. In an exchange the adatom takes the place of an atom of the edge, and pushes it out to the step's foot. Exchange on the terrace and along the foot isn't covered, though on some (100) faces it is the terrace's easier move.", "doubts": ["Some of these results are doubtful; see the notes after them."], "energies_eV": {"barrier for hopping on the terrace": {"PBEsol": 0.332, "r²SCAN+rVV10": 0.236, "RPBE": 0.313}, "barrier for hopping along the step's foot": {"PBEsol": 0.339, "r²SCAN+rVV10": 0.284, "RPBE": 0.318}, "barrier for descending by a hop": {"PBEsol": 1.394, "r²SCAN+rVV10": 1.299, "RPBE": 1.27}, "Ehrlich–Schwoebel barrier, by a hop": {"PBEsol": 1.165, "r²SCAN+rVV10": 1.335, "RPBE": 1.092}, "barrier for descending by exchange": {"PBEsol": 0.23, "r²SCAN+rVV10": 0.347, "RPBE": 0.328}, "Ehrlich–Schwoebel barrier, by exchange": {"PBEsol": 0.002, "r²SCAN+rVV10": 0.384, "RPBE": 0.15}, "energy at the step's foot, from the terrace": {"PBEsol": -0.63, "r²SCAN+rVV10": -0.369, "RPBE": -0.434}, "adsorption energy at the step's foot": {"PBEsol": -6.054, "r²SCAN+rVV10": -4.739, "RPBE": -4.631}, "adsorption energy in the rearranged structure": {"PBEsol": -6.359}}, "agreement_between_methods": ["The barrier for hopping along the step's foot spans 0.055 eV among these 3 methods, or 18% of their mean size.", "The adsorption energy at the step's foot spans 1.423 eV among these 3 methods, or 28% of their mean size.", "Of descent by a hop and descent by exchange, descent by exchange is lower in PBEsol, r²SCAN+rVV10 and RPBE.", "They agree on the sign of each energy that more than one of them gives."], "rates_per_second": {"about": "At 25, 100, 250 and 400 °C, for crossing one copy of that saddle from the site that its barrier counts from, by transition-state theory with no tunnelling or recrossing. Every method takes PBEsol's prefactors, which treat the adatom alone, on a held slab, as a quantum harmonic oscillator. The prefactors haven't been checked against measurements, and an error of 0.1 eV in a barrier changes a rate 49-fold at 25 °C and 5.6-fold at 400 °C.", "hopping on the terrace": {"prefactor": "2.3e12, 2.3e12, 2.3e12, 2.3e12 (from vibrations of 2.1, 4.2 and 7.6 THz at the site, and 4.0 and 7.6 THz across the saddle)", "PBEsol": "5.6e6, 7.5e7, 1.4e9, 7.5e9", "r²SCAN+rVV10": "2.4e8, 1.5e9, 1.2e10, 3.9e10", "RPBE": "1.2e7, 1.4e8, 2.2e9, 1.0e10", "fastest_over_slowest": "42, 20, 8.4, 5.2"}, "hopping along the step's foot": {"prefactor": "2.7e12, 2.7e12, 2.7e12, 2.7e12 (from vibrations of 2.8, 3.7 and 6.8 THz at the site, and 3.8 and 6.9 THz across the saddle)", "PBEsol": "5.0e6, 7.0e7, 1.4e9, 7.7e9", "r²SCAN+rVV10": "4.2e7, 3.9e8, 4.9e9, 2.0e10", "RPBE": "1.1e7, 1.4e8, 2.3e9, 1.1e10", "fastest_over_slowest": "8.5, 5.5, 3.4, 2.6"}, "descending by a hop": {"prefactor": "3.0e12, 3.0e12, 2.9e12, 2.9e12 (from vibrations of 2.2, 4.0 and 7.6 THz at the site, and 3.6 and 6.3 THz across the saddle)", "PBEsol": "8.2e-12, 4.4e-7, 1.1e-1, 1.1e2", "r²SCAN+rVV10": "3.3e-10, 8.5e-6, 9.0e-1, 5.5e2", "RPBE": "1.0e-9, 2.1e-5, 1.7e0, 9.1e2", "fastest_over_slowest": "1.2e2, 47, 16, 8.5"}, "descending by exchange": {"prefactor": "2.3e12, 2.3e12, 2.3e12, 2.3e12 (assumed to be that for hopping on the terrace, so these rates may be tenfold off or more)", "PBEsol": "3.0e8, 1.8e9, 1.4e10, 4.3e10", "r²SCAN+rVV10": "3.1e6, 4.7e7, 1.0e9, 5.8e9", "RPBE": "6.5e6, 8.5e7, 1.6e9, 8.0e9", "fastest_over_slowest": "95, 38, 13, 7.5"}}, "sites_and_saddles_in_PBEsol": {"terrace site": {"nearest_neighbours_A": "2 V at 2.19, 1 V at 2.52, 1 V at 2.61", "distance_beyond_the_edge's_row_A": -3.59, "height_over_the_edge's_row_A": 1.72, "most_displaced_atom_of_the_slab": "V, by 0.15 Å", "adatom's_Bader_charge_e": -0.66, "adatom's_Hirshfeld_moment_muB_along_the_top_layer's": -0.01, "change_in_the_work_function_eV": -0.16, "atoms_around_the_adatom_A": "Co 0.00 0.00 0.00; V -0.80 -1.52 -1.35; V 0.92 0.87 -1.79; V -1.62 0.88 -1.71; V 1.71 -1.50 -1.29; V 0.06 -0.67 -3.55; V 0.09 3.25 -2.13; V -3.38 -1.49 -1.33; V 3.50 0.84 -1.76; V 0.14 -3.95 -1.03"}, "saddle on the terrace": {"energy_over_the_terrace_site_eV": 0.332, "nearest_neighbours_A": "1 V at 2.14, 1 V at 2.15", "distance_beyond_the_edge's_row_A": -3.55, "height_over_the_edge's_row_A": 1.74, "most_displaced_atom_of_the_slab": "V, by 0.27 Å", "adatom's_Bader_charge_e": -0.63, "adatom's_Hirshfeld_moment_muB_along_the_top_layer's": -0.02, "change_in_the_work_function_eV": -0.14, "adatom's_rough_share_of_the_motion_along_the_path": 0.94, "atoms_around_the_adatom_A": "Co 0.00 0.00 0.00; V 0.50 -1.56 -1.38; V -0.44 0.99 -1.85; V -2.00 -1.37 -1.28; V 2.06 0.85 -1.68; V -2.96 0.95 -1.78; V 3.00 -1.51 -1.33; V -1.26 -0.63 -3.54; V 1.31 -0.62 -3.54; V -1.19 -3.69 -1.06; V 1.34 3.25 -2.15; V -1.26 3.36 -2.15"}, "site at the brink": {"energy_over_the_terrace_site_eV": 0.103, "nearest_neighbours_A": "1 V at 2.17, 1 V at 2.21, 1 V at 2.47", "distance_beyond_the_edge's_row_A": -1.12, "height_over_the_edge's_row_A": 1.65, "most_displaced_atom_of_the_slab": "V, by 0.15 Å", "adatom's_Bader_charge_e": -0.67, "adatom's_Hirshfeld_moment_muB_along_the_top_layer's": 0.0, "change_in_the_work_function_eV": -0.1, "atoms_around_the_adatom_A": "Co 0.00 0.00 0.00; V -0.66 -1.52 -1.40; V 0.99 0.91 -1.76; V -1.57 0.91 -1.68; V 1.82 -1.35 -1.31; V 0.17 -0.66 -3.52; V -3.24 -1.27 -1.38; V 0.13 3.29 -2.16; V 3.55 0.85 -1.71"}, "saddle of the descent by a hop": {"energy_over_the_terrace_site_eV": 1.497, "nearest_neighbours_A": "1 V at 2.12, 1 V at 2.13", "distance_beyond_the_edge's_row_A": 0.66, "height_over_the_edge's_row_A": 1.39, "most_displaced_atom_of_the_slab": "V, by 0.14 Å", "adatom's_Bader_charge_e": -0.45, "adatom's_Hirshfeld_moment_muB_along_the_top_layer's": 0.74, "change_in_the_work_function_eV": -0.07, "adatom's_rough_share_of_the_motion_along_the_path": 0.76, "atoms_around_the_adatom_A": "Co 0.00 0.00 0.00; V 1.38 0.47 -1.54; V -1.36 0.45 -1.57; V 0.43 2.70 -1.73; V 0.43 -1.24 -3.00; V -0.38 1.18 -3.57; V -2.16 -1.28 -3.12; V -2.21 2.80 -1.81"}, "saddle of the descent by exchange": {"energy_over_the_terrace_site_eV": 0.333, "nearest_neighbours_A": "1 V at 2.11, 1 V at 2.25, 1 V at 2.35", "distance_beyond_the_edge's_row_A": -0.81, "height_over_the_edge's_row_A": 0.76, "most_displaced_atom_of_the_slab": "V, by 1.08 Å, with its neighbours 1 V at 2.08, 1 Co at 2.11, 1 V at 2.48 Å", "adatom's_Bader_charge_e": -0.87, "adatom's_Hirshfeld_moment_muB_along_the_top_layer's": 0.0, "change_in_the_work_function_eV": 0.08, "adatom's_rough_share_of_the_motion_along_the_path": 0.63, "atoms_around_the_adatom_A": "Co 0.00 0.00 0.00; V -0.22 -2.02 -0.57; V -1.21 1.63 -0.98; V 1.56 1.49 -0.92; V 0.61 -0.18 -2.51; V 2.35 -0.96 -0.55; V -2.71 -0.76 -0.61; V -1.94 -0.13 -2.63; V -1.13 -2.64 -2.34; V 1.56 -2.59 -2.20; V -0.22 2.28 -3.08; V 0.64 3.81 -1.34; V -3.74 1.48 -0.91; V 3.19 -0.17 -2.63"}, "site at the step's foot": {"energy_over_the_terrace_site_eV": -0.63, "nearest_neighbours_A": "1 V at 2.15, 1 V at 2.39, 1 V at 2.46", "distance_beyond_the_edge's_row_A": 2.26, "height_over_the_edge's_row_A": -0.23, "most_displaced_atom_of_the_slab": "V, by 0.14 Å", "adatom's_Bader_charge_e": -0.82, "adatom's_Hirshfeld_moment_muB_along_the_top_layer's": 0.0, "change_in_the_work_function_eV": 0.05, "atoms_around_the_adatom_A": "Co 0.00 0.00 0.00; V 0.74 0.68 -1.90; V -0.94 -1.74 -1.35; V -0.91 2.28 -0.12; V -1.83 0.65 -1.75; V 1.50 2.19 -0.18; V 1.62 -1.69 -1.30; V -0.12 -0.90 -3.61; V 3.30 0.67 -1.75; V -0.15 3.06 -2.28; V -3.49 -1.71 -1.33; V -3.50 2.19 -0.24; V -0.10 -4.08 -0.95"}, "saddle along the step's foot": {"energy_over_the_terrace_site_eV": -0.292, "nearest_neighbours_A": "1 V at 2.11, 2 V at 2.35", "distance_beyond_the_edge's_row_A": 2.21, "height_over_the_edge's_row_A": -0.22, "most_displaced_atom_of_the_slab": "V, by 0.19 Å", "adatom's_Bader_charge_e": -0.78, "adatom's_Hirshfeld_moment_muB_along_the_top_layer's": -0.02, "change_in_the_work_function_eV": 0.07, "adatom's_rough_share_of_the_motion_along_the_path": 0.9, "atoms_around_the_adatom_A": "Co 0.00 0.00 0.00; V -0.36 0.67 -1.97; V 0.44 2.31 -0.12; V 0.62 -1.81 -1.37; V 2.17 0.62 -1.70; V -1.89 -1.74 -1.29; V -1.97 2.20 -0.16; V -2.88 0.60 -1.79; V 3.01 2.25 -0.15; V 3.15 -1.79 -1.30; V -1.17 -0.98 -3.61; V 1.42 -0.93 -3.58; V -1.22 3.03 -2.29; V 1.34 3.01 -2.26"}, "rearranged structure": {"energy_over_the_terrace_site_eV": -0.935, "nearest_neighbours_A": "1 V at 2.24, 1 V at 2.39, 1 V at 2.41, 1 V at 2.49, 2 V at 2.50", "distance_beyond_the_edge's_row_A": -0.08, "height_over_the_edge's_row_A": -0.11, "most_displaced_atom_of_the_slab": "V, by 2.36 Å, with its neighbours 1 V at 2.20, 1 Co at 2.39, 1 V at 2.48, 1 V at 2.60 Å", "adatom's_Bader_charge_e": -1.08, "adatom's_Hirshfeld_moment_muB_along_the_top_layer's": -0.01, "change_in_the_work_function_eV": -0.09, "atoms_around_the_adatom_A": "Co 0.00 0.00 0.00; V 0.78 0.77 -1.96; V 0.77 -2.22 0.40; V -0.95 -1.67 -1.46; V 2.48 -0.07 0.14; V -0.94 2.30 -0.21; V -2.50 -0.03 0.08; V -1.81 0.76 -1.96; V 1.66 -1.65 -1.52; V 1.60 2.35 -0.21; V -0.08 -0.84 -3.77; V 3.35 0.74 -1.92; V -0.08 3.15 -2.36; V -3.52 -1.66 -1.47; V -0.02 -4.04 -1.09; V -3.52 2.29 -0.19"}}, "clean_surface": {"work_function_eV": {"PBEsol": 4.48, "r²SCAN+rVV10": 4.45, "RPBE": 4.24}, "largest_Hirshfeld_moment_of_an_atom_muB": {"PBEsol": 0.64, "r²SCAN+rVV10": 2.31, "RPBE": 1.67}}, "free_atom": {"moment_muB": {"PBEsol": 3.0, "r²SCAN+rVV10": 3.0, "RPBE": 3.0}}, "notes_on_the_results": {"doubts": ["The search met a structure in which the atom has gone beneath the surface, or displaced or reacted with its atoms, and which is 0.30 eV lower in PBEsol. So any barriers are those of a metastable adatom, and the barrier to that structure, which wasn't calculated, may be lower.", "For the terrace site, the program warned in r²SCAN+rVV10 that a lower magnetic order may exist.", "For the clean slab, the program warned in RPBE of saddle point.", "For the site at the brink, the program warned in RPBE that it couldn't confirm the electronic state as the lowest.", "The methods give the adatom unlike spins at its lowest site, with 0.0 μB in PBEsol, 1.4 μB in r²SCAN+rVV10 and 0.5 μB in RPBE."]}, "run_times": ["r²SCAN+rVV10 relaxation of a bulk metal in the DFT code (1 atoms): 10 s on 8 vCPUs (AMD EPYC).", "r²SCAN+rVV10 relaxation of a clean slab (80 atoms): 12,886 s on 16 vCPUs (AMD EPYC).", "PBEsol relaxation of a bulk metal in the DFT code (1 atoms): 11 s on 8 vCPUs (AMD EPYC).", "PBEsol relaxation of a clean slab, 2 runs (80 atoms): 578 to 2,533 s each on 16 vCPUs (Intel Xeon).", "search for sites and paths on the learned potential PET-OMat-S v1.0.0 (81 atoms): 266 s on 8 vCPUs (AMD EPYC).", "PBEsol single points that steer the search in the DFT code, 7 runs (81 atoms): 33 to 54 s each on one H100.", "search for sites and paths on the learned potential PET-OMAD-S v1.0.0, corrected to the DFT points so far, 3 runs (81 atoms): 191 to 407 s each on 8 vCPUs (AMD EPYC, Intel Xeon).", "PBEsol points that settle a minimum, and its search for lower states, in the DFT code, 4 runs (81 atoms): 52 to 81 s each on one H100.", "PBEsol points that settle a saddle, and its search for lower states, in the DFT code, 4 runs (81 atoms): 63 to 84 s each on one H100.", "PBEsol single point of a clean slab, with the search for lower states, in the DFT code (80 atoms): 1,131 s on 16 vCPUs (Intel Xeon 6975P-C).", "PBEsol states of a free atom in the DFT code (1 atoms): 26 s on 8 vCPUs (AMD EPYC).", "PBEsol single points for the adatom's vibrations in the DFT code, 6 runs (81 atoms): 31 to 42 s each on one H100.", "r²SCAN+rVV10 single point of a clean slab, with the search for lower states, in the DFT code (80 atoms): 39 s on one H100.", "r²SCAN+rVV10 states of a free atom in the DFT code (1 atoms): 152 s on 8 vCPUs (AMD EPYC).", "r²SCAN+rVV10 points that settle a minimum, and its search for lower states, in the DFT code, 3 runs (81 atoms): 91 to 103 s each on one H100.", "r²SCAN+rVV10 points that settle a saddle, and its search for lower states, in the DFT code, 4 runs (81 atoms): 112 to 191 s each on one H100.", "RPBE relaxation of a bulk metal in the DFT code (1 atoms): 10 s on 8 vCPUs (AMD EPYC).", "RPBE relaxation of a clean slab, 2 runs (80 atoms): 607 to 1,824 s each on 16 vCPUs (AMD EPYC 9755, Intel Xeon 6975P-C).", "RPBE single point of a clean slab, with the search for lower states, in the DFT code (80 atoms): 1,165 s on 16 vCPUs (Intel Xeon 6975P-C).", "RPBE states of a free atom in the DFT code (1 atoms): 30 s on 8 vCPUs (AMD EPYC).", "RPBE points that settle a minimum, and its search for lower states, in the DFT code, 3 runs (81 atoms): 123 to 147 s each on one H100.", "RPBE points that settle a saddle, and its search for lower states, in the DFT code, 4 runs (81 atoms): 96 to 153 s each on one H100."]}